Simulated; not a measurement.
{"formula": "K3Ag3As2", "space_group": "R-3m", "property": "point defect", "of": {"defect": "Ag vacancy"}, "method": {"name": "HSE06 supercell at one k-point, with the atoms held where r²SCAN+rVV10 left them after a search in PBEsol, and corrected for its size", "program": "VASP 6.6.1, with our DFT code for the band gap and the permittivities, and pydefect 0.10.1 for the correction", "known_error": "This sort of defect wasn't checked systematically, but donors' levels deeper than 0.1 eV were 0.3 eV from measured ones on average, and anion vacancies' 0.5 eV; it binds localised holes less deeply than our study in r²SCAN, by up to 2 eV in the widest gaps."}, "notes": ["Charges from +3 to −1 were calculated, in a supercell of 48 atoms whose images lie 11.5 Å apart. There, at one mean-value k-point, away from Γ, VASP relaxed 14 defect structures with PBEsol, and then, with r²SCAN+rVV10, the best at each charge that the defect held. A relaxation stops, often at its first step in the second functional, once it is predicted to gain under 4 meV more in the first or 8 meV in the second, and that gain is counted. One that runs out of steps may have up to 50 meV left. The size correction (after Kumagai and Oba) uses a static permittivity of 11.6 to 11.9 by axis.", "Only the nearest neighbours are listed, so longer bonds may be left out.", "The remaining notes are on the crystal's structure and ground state.", "The gap in r²SCAN+rVV10 is typically 20 to 30% too narrow, by our tests."], "structure": {"cell": {"a": 5.909, "c": 21.313}, "sites": [["K", "3a", 0, 0, 0], ["K", "6c", 0, 0, 0.4089], ["Ag", "9d", 0.5, 0, 0.5], ["As", "6c", 0, 0, 0.2557]], "relaxed_in": "r²SCAN+rVV10", "starting_structure": "a measured one from the Crystallography Open Database"}, "values": {"host_band_gap_eV": 1.64, "stable_charges": [1, -1], "further_charges_may_be_stable": true, "transition_levels": [{"charges": "+1/-1", "above_valence_band_eV": 0.73, "below_conduction_band_eV": 0.91}]}, "ground_state": {"method": "r²SCAN+rVV10", "program": "our DFT code", "energy_above_hull_meV_per_atom": 0, "magnetic_order": "none"}, "notes_on_the_results": {"notes": ["VASP then ran HSE06 on five of the defect's structures and on the perfect cell, with the atoms held. Those are the states that were stable in r²SCAN or might become so, and the hybrid hasn't tested any other charge. The valence-band top is the perfect cell's highest level, moved by r²SCAN's step from its k-point to the true top, and the gap of 1.6 eV is HSE06's by our DFT code.", "As the Fermi level rises through the gap, the defect's charge goes from +1 to −1. (+1/−1) lies 0.73 eV above the valence-band top and 0.91 eV below the conduction-band bottom. It takes more than one electron at once, but there the charge 0 lies 0.05 eV higher, so near that a negative U isn't shown.", "Counting from the valence-band top, the study from r²SCAN+rVV10's energies, in the same gap, has (+1/0) unsettled at 0.49 eV; (0/−1) at 0.77 eV. That study's energy at a charge of 0 isn't plain r²SCAN's, whose self-interaction tends to spread a carrier. The trapped hole's energy is taken from its orbital, as calculated in the same structure without that carrier.", "At a charge of −1, its 2 nearest As (at first 2.55 Å away) move about 0.15 Å outwards, and its 4 nearest Ag (at first 2.95 Å away) move by under 0.05 Å on average. At a charge of +1, one As atom nearby moves 1.2 Å towards the site, and then has 2 Ag at 2.52 Å, 1 As at 2.64 Å and 2 K at 3.27 Å, while one other As atom moves 1.2 Å towards the site.", "With self-interaction taken out, the study in r²SCAN traps a hole 0.77 eV from the valence-band top, at a charge of 0. Methods can differ by half an eV or more on such a carrier, even on one structure."]}, "run_times": {"this_property": ["Our DFT code, r²SCAN single point, 2 runs (8 atoms): 6 s (50 k-points) and 6 s (196 k-points) on 4 vCPUs (AMD EPYC).", "Our DFT code, r²SCAN single point with band energies, 2 runs (8 atoms, 50 k-points): 4 s (bands at 12 k-points) and 7 s (bands at 48 k-points) on 4 vCPUs (AMD EPYC).", "Our DFT code, HSE06 single point with band energies (8 atoms, 108 k-points, bands at 2 k-points): 78 s on 16 vCPUs (AMD EPYC).", "Our DFT code, r²SCAN single point with band energies (8 atoms, 108 k-points, bands at 4 k-points): 8 s on 4 vCPUs (AMD EPYC).", "Our DFT code, r²SCAN DFPT Γ-point phonons, permittivity and Born charges with their ground state (8 atoms, 128 k-points, further k-points of its own for the field's response): 62 s on 16 vCPUs (AMD EPYC).", "pydefect, finite-size charge corrections, 22 runs: 2 to 4 s each on 4 vCPUs, summing to 57 s.", "Its runs, timed or not, include those on the perfect crystal, and the semilocal search for the defect's structures."]}}